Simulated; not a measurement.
{"formula": "Li2PtP2", "space_group": "P4/mbm", "property": "plasma frequency and Fermi velocity", "method": {"name": "r²SCAN", "program": "The DFT code and BoltzTraP2 26.3.1", "known_error": "In our tests on 28 metals, its plasma frequencies missed the measured ones by 13% in the median and were mostly too high, most of all in the magnets Fe and FeSn, at 1.7 and 2.6 times the measured."}, "notes": ["BoltzTraP2 interpolated the bands from 2238 irreducible k-points. The sums over the Fermi surface are at 300 K, without spin–orbit coupling. The plasma frequency is Drude's, unscreened. All electrons are taken to have one mean free path λ, which isn't calculated. Correlations that make electrons heavier are left out."], "values": {"plasma_frequency_eV": 3.8, "rms_fermi_velocity_1e5_m_per_s": 5.76, "resistivity_times_mean_free_path_1e-16_ohm_m2": 22.0, "lowest_plasma_frequency_eV": 2.71, "highest_plasma_frequency_eV": 4.24, "resistivity_times_mean_free_path_along_best_axis_1e-16_ohm_m2": 18.4, "resistivity_times_mean_free_path_along_worst_axis_1e-16_ohm_m2": 35.8}, "structure": {"cell": {"a": 5.974, "c": 4.186}, "sites": [["Li", "4g", 0.1771, 0.6771, 0], ["Pt", "2b", 0, 0, 0.5], ["P", "4h", 0.3696, 0.8696, 0.5]], "relaxed_in": "r²SCAN", "starting_structure": "a calculated one from the Alexandria database"}, "ground_state": {"method": "r²SCAN", "program": "dft", "energy_above_hull_meV_per_atom": 58, "magnetic_order": "none"}, "notes_on_the_results": {"notes": ["The plasma frequency is 4.24 eV in the ab plane and 2.71 along c, with a root mean square of 3.80. On their own k-mesh, these sums have 0.25 states per eV and atom at the Fermi level.", "The resistivity times λ is 18.4 × 10⁻¹⁶ Ω m² in the ab plane and 35.8 along c, with a harmonic mean of 22.0.", "The remaining notes are on the crystal's structure and ground state.", "The crystal lies 58 meV per atom above another structure of this formula, one from our own calculations in space group P2_1/c."]}, "run_times": {"this_property": ["r²SCAN single point with band energies (10 atoms, 300 k-points, bands at 64 k-points): 13 s on 4 vCPUs (Intel Xeon).", "r²SCAN single point with band energies, 9 runs (10 atoms, 300 k-points): from 5 s (bands at 150 k-points) to 22 s (bands at 320 k-points) on 16 vCPUs, summing to 1.8 min.", "BoltzTraP2, band interpolation and Boltzmann transport, 5 runs (10 atoms, 4 bands): from 6 s (64 irreducible k-points) to 41 s (2,238 irreducible k-points) on 4 vCPUs (AMD EPYC), summing to 72 s.", "Together these used 34 vCPU-minutes."]}}